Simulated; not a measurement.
{"material": "rutile TiO₂ with 2 Sc for Ti and 1 W for Ti in 16 formula units, in the lowest arrangement found, stress-free", "wanted": "its energy against competing phases", "series": ["rutile TiO₂ with 2 Sc for Ti in 16 formula units, made neutral, in the lowest arrangement found, stress-free: what makes it neutral changes", "rutile TiO₂ with n times 2 Sc for Ti and 1 W for Ti, in the lowest arrangement found, stress-free: the share changes", "rutile TiO₂ with 2 M for Ti and 1 W for Ti in 16 formula units, in the lowest arrangement found, stress-free: M changes", "rutile TiO₂ with 2 Sc for Ti and 1 M for Ti in 16 formula units, in the lowest arrangement found, stress-free: M changes"], "method": "Plane-wave PAW DFT in VASP 6.6.1 (a patched build, r10), at 0 K and without spin, in a neutral periodic cell, Ti₁₃Sc₂WO₃₂. It has a cutoff of 600 eV, mostly the GW potentials, a correction for Pulay stress, and 8 k-points, moved a quarter of a step off Γ. The learned potential PET-MAD relaxed all 27 distinct arrangements of the added and missing atoms. It then searched for distortions from 201 shaken starts, and PBEsol relaxed its lowest 7 minima and went on from the lowest. The arrangements had two searches, of which the second and longer favoured symmetric ones, and replaced the first only if PBEsol put it 3 meV per formula unit lower. Each functional relaxed the atoms and the lattice itself, and went on downhill wherever a vibration at Γ was unstable, alone or with a strain, whose stiffness was taken from the learned potential. So only distortions with this cell's period were tried. Each other phase has its own search and relaxations, in a cell and on a k-mesh of its own. The α-PbO₂-type cell had no test of its vibrations in DFT. HSE06's energies are for the r²SCAN+rVV10 structures, as PBEsol's on a fine k-mesh plus the hybrid's change from it on a coarse one.", "definitions": "A formula unit is that of the undoped host, TiO₂, with its share of any added or missing atoms. Energies have no zero-point or thermal part, and no surfaces. A cell's framework is the bonds of the cations on Ti's sites, up to 1.3 times each one's mean length. The cell counts as its phase while it keeps most of the ideal framework's bonds, gains few others, and keeps roughly its shape, so it may be tilted, distorted, or rebuilt around a dopant. Coordinations are Hoppe's effective ones.", "known_errors": ["Against measurements, where the first method is judged by marks that were set beforehand.", "The enthalpy from undoped rutile to anatase, brookite and α-PbO₂-type TiO₂, in r²SCAN+rVV10, PBEsol, the LDA and HSE06: 3 changes are off by 169%, 287%, 240% and 305% of their mean size (mark 50%); the sign is right in 0, 0, 0 and 0 of 3 (mark 100%). That misses.", "Every method here puts undoped anatase, brookite and α-PbO₂-type TiO₂ below rutile, though all three are measured to lie above it.", "In four cases, finer k-meshes moved these energies by up to 1.5 meV per formula unit (6% of that difference), and HSE06's by up to 4 meV (1% of that one).", "A doped cell is one arrangement, and not an average over them. So the arrangement, and the cell's shape, can decide the sign of a change, and of a trend with the share.", "The learned potential slightly favours polar forms. Of the first 135 cells that were searched again from another seed, two ended lower, by 1 and 4 meV per formula unit. "], "the anatase phase's energy over the rutile one's, in meV per formula unit": {"r²SCAN+rVV10": 7.4, "PBEsol": -51.0, "LDA": -22.6, "HSE06": -83.0, "methods_agree_on_the_sign": "no"}, "the α-PbO₂-type phase's energy over the rutile one's, in meV per formula unit": {"r²SCAN+rVV10": -34.8, "PBEsol": -27.5, "LDA": -33.5, "HSE06": -19.5, "methods_agree_on_the_sign": "yes"}, "changes": {"from": "rutile TiO₂, stress-free", "the anatase phase's energy over the rutile one's, in meV per formula unit": {"r²SCAN+rVV10": 11.7, "PBEsol": 11.8, "LDA": 12.0, "HSE06": 8.3, "methods_agree_on_the_sign": "yes"}, "the α-PbO₂-type phase's energy over the rutile one's, in meV per formula unit": {"r²SCAN+rVV10": -8.2, "PBEsol": -5.1, "LDA": -5.0, "HSE06": -13.3, "methods_agree_on_the_sign": "yes"}}, "each_phase_in_r²SCAN+rVV10": {"rutile": {"space_group": "Cm", "a_b_c_A": [4.617, 4.617, 2.983], "volume_per_formula_unit_A3": 31.8, "mean_bond_A_and_coordination": {"Ti": [1.954, 5.9], "W": [1.911, 6.0], "Sc": [2.07, 6.0]}, "framework's_bonds": {"ideal": 96, "lost": 0, "new": 0}, "largest_shift_from_an_ideal_site_A": 0.16, "HSE06_gap_eV": 3.33}, "anatase": {"space_group": "P-4m2", "a_b_c_A": [3.802, 3.802, 9.651], "volume_per_formula_unit_A3": 34.87, "mean_bond_A_and_coordination": {"Ti": [1.947, 5.9], "Sc": [2.056, 5.9], "W": [1.899, 5.8]}, "framework's_bonds": {"ideal": 96, "lost": 0, "new": 0}, "largest_shift_from_an_ideal_site_A": 0.13, "HSE06_gap_eV": 3.68}, "α-PbO₂-type": {"space_group": "P1", "a_b_c_A": [4.575, 5.533, 4.937], "volume_per_formula_unit_A3": 31.24, "mean_bond_A_and_coordination": {"Ti": [1.938, 5.4], "W": [1.896, 5.6], "Sc": [2.084, 5.9]}, "framework's_bonds": {"ideal": 96, "lost": 0, "new": 0}, "largest_shift_from_an_ideal_site_A": 0.22, "HSE06_gap_eV": 4.17}}, "run_times": ["a search with the learned potential PET-MAD, 3 runs (48 atoms): 216 to 437 s each on 16 vCPUs (AMD EPYC, Intel Xeon).", "a search with the learned potential PET-MAD, 3 runs (48 atoms): 236 to 326 s each on 32 vCPUs (AMD EPYC, Intel Xeon).", "PBEsol relaxation in VASP, 23 runs (48 atoms): 149 to 1,330 s each on 32 vCPUs (AMD EPYC, Intel Xeon).", "PBEsol forces on displaced atoms in VASP, 20 runs (48 atoms): 1,103 to 3,979 s each on 32 vCPUs (AMD EPYC, Intel Xeon).", "r²SCAN+rVV10 relaxation in VASP, 4 runs (48 atoms): 616 to 2,318 s each on 32 vCPUs (AMD EPYC).", "PBEsol permittivity and Born charges by perturbation theory in VASP, 3 runs (48 atoms): 2,985 to 3,367 s each on 32 vCPUs (AMD EPYC, Intel Xeon).", "r²SCAN+rVV10 forces on displaced atoms in VASP, 12 runs (48 atoms): 1,073 to 1,848 s each on 32 vCPUs (AMD EPYC, Intel Xeon).", "r²SCAN+rVV10 relaxation under constant forces in VASP, 6 runs (48 atoms): 2,558 to 3,933 s each on 32 vCPUs (AMD EPYC, Intel Xeon).", "r²SCAN+rVV10 levels on a fine mesh in VASP (48 atoms): 2,042 s on 32 vCPUs (AMD EPYC).", "PBEsol relaxation under constant forces in VASP, 5 runs (48 atoms): 272 to 1,350 s each on 32 vCPUs (AMD EPYC, Intel Xeon).", "PBEsol levels on a fine mesh in VASP, 4 runs (48 atoms): 998 to 1,079 s each on 32 vCPUs (AMD EPYC).", "LDA relaxation in VASP, 4 runs (48 atoms): 119 to 1,224 s each on 32 vCPUs (AMD EPYC, Intel Xeon).", "LDA forces on displaced atoms in VASP, 6 runs (48 atoms): 480 to 1,846 s each on 32 vCPUs (AMD EPYC, Intel Xeon).", "LDA permittivity and Born charges by perturbation theory in VASP (48 atoms): 2,627 s on 32 vCPUs (AMD EPYC).", "LDA relaxation under constant forces in VASP, 3 runs (48 atoms): 275 to 1,353 s each on 32 vCPUs (AMD EPYC, Intel Xeon).", "LDA levels on a fine mesh in VASP (48 atoms): 899 s on 32 vCPUs (AMD EPYC).", "HSE06 single point in VASP, 3 runs (48 atoms): 1,853 to 3,024 s each on 32 vCPUs (AMD EPYC, Intel Xeon).", "dielectric-dependent hybrid single point in VASP (48 atoms): 1,507 s on 32 vCPUs (Intel Xeon)."]}